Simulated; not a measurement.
{"material": "amorphous SiO₂/largely crystalline HfO₂ with an oxide layer of Nb", "family": "dipole layers between amorphous silica and largely crystalline hafnia", "design": {"dopant": "Nb", "codopant": null, "share": 50}, "added_cations_1e14_per_cm2": {"Nb": 7.26}, "method": "Learned potentials made this structure. NEP89 quenched the two films, and PET-MAD relaxed them, and then, with every mass set to 25 u, melted the middle of the stack at 5000 K, held it at 3200 K for 4.5 ps, cooled it to 1400 K in 9 ps and then to 100 K, and relaxed it. r²SCAN at 500 eV (PAW, Γ point, dipole correction) then relaxed it for up to 12 steps, towards 0.12 eV/Å. Atoms tagged 0 stayed where the potentials put them, and those tagged 2 moved as one body. The undoped stacks' and crystalline oxides' values were calculated beforehand in the DFT code, with the same PAW files. A threshold shift is the vacuum step of a blank, which is the same stack with a layer of HfO₂, less this stack's.", "check_against_measurements": "This method missed its check: for six elements, differences between mean shifts were 0.32 V off, where 0.25 was allowed and predicting no change gives 0.44. That supports a large change's direction, and not its size. The other quantities are unchecked. No measured shift was compared for Nb.", "limits": "There is no silicon channel, gate metal or fixed charge, and the layer was put at the interface by hand. The potentials have no explicit long-range electrostatics. PET-MAD's energies favour large dipoles more than r²SCAN's do, so it probably exaggerates differences between layers. The slab's free faces can set its gap. The melt's height is fixed by an assumed volume for each oxide, which the added thickness mostly repeats.", "note": "This is one small glass. Its step scatters from glass to glass by 0.6 to 1.2 V, depending on the layer, so only the mean of many is a prediction. A state's shares are as the DFT code divides it among the atoms, and another division would give other shares.", "zero_of_the_shifts": "The blank only adds HfO₂ to HfO₂, which should shift nothing, yet its vacuum step lies 0.26 ± 0.05 V from that of the stack with no layer, for an unknown cause. So the zero of these shifts is unsure by about that much, and those from the blank were mostly more negative than the measured ones. This layer's mean shift is negative from the blank and positive from the stack with no layer, so the calculation doesn't show which way it moves a threshold.", "threshold_shift_of_all_cells_V": {"mean": -0.194, "standard_error": 0.054, "cells": 128, "mean_from_the_stack_with_no_layer": 0.071}, "r2SCAN": {"vacuum_step_hafnia_less_silica_eV": -1.124, "slab_gap_eV": 3.502, "highest_filled_state_shares": {"O": 0.95, "Si": 0.0, "Hf": 0.05, "Nb": 0.0}, "lowest_empty_state_shares": {"O": 0.32, "Si": 0.0, "Hf": 0.05, "Nb": 0.63}, "threshold_shift_V": 0.149, "largest_force_left_eV_per_angstrom": 0.275, "dopants": {"Nb": {"effective_coordination_number": 5.02, "oxygen_bond_angstrom": 1.938, "share_of_its_oxygens_on_Si": 0.22, "share_of_its_oxygens_on_Hf": 0.56}}, "Si_O_Si_bridges": 44, "oxygens_on_one_Si": 8, "O_O_bonds": 0}, "structure_from_the_learned_potentials": {"cell_angstrom": [10.5, 10.5, 30.0], "elements": "O O O O O O Si O Si Si Si O O O O O Si Si Si O O O O O O Si Si Si O O O Si O O O O Si O O O O Si O O O O Si Si O O Si Si O O Si O O O O O Si Si Si Si O O O Si O O O Si O O Hf O O Hf O Hf O O O Hf O Hf O O O O Hf O Hf Hf Hf Hf O O O O O O Hf O O O Hf O Hf O O O O Hf O O Hf Hf O O O Hf O O Hf O Hf O O O Hf Hf O O O Hf Hf O O O O Hf O O O Nb O O O O O O O O O O Nb O O Nb Nb O Nb Nb O O O O Nb Nb O O", "tags": "1011100110110100010100100110001000010111100100001000111100111110010101012111221222212211122121112112112221111211222212122112211221112212211122211111111111111111111111111111", "positions_angstrom": [[7.886, 2.685, 9.84], [5.072, 6.774, 6.591], [5.655, 5.731, 9.896], [7.896, 4.378, 11.791], [0.912, 8.417, 12.034], [7.881, 7.636, 6.254], [1.552, 8.604, 6.596], [5.741, 8.051, 11.136], [4.177, 5.06, 9.894], [4.148, 9.952, 6.429], [7.947, 0.156, 11.744], [3.438, 5.634, 11.246], [2.979, 3.093, 6.498], [3.599, 1.994, 12.612], [3.766, 5.393, 8.321], [9.77, 1.144, 8.686], [4.413, 2.364, 6.73], [5.886, 8.626, 12.678], [8.202, 1.289, 9.089], [3.994, 3.49, 10.269], [1.189, 4.68, 8.08], [5.832, 3.13, 6.422], [1.134, 0.564, 12.353], [2.469, 7.542, 7.461], [9.342, 5.638, 5.533], [0.73, 6.867, 11.712], [3.608, 8.719, 14.891], [9.357, 4.074, 5.979], [6.7, 7.83, 8.445], [0.802, 9.751, 7.46], [1.035, 6.551, 10.12], [0.252, 5.694, 8.941], [4.373, 0.968, 5.881], [9.897, 6.681, 7.94], [2.63, 5.498, 5.998], [7.921, 6.752, 10.463], [3.447, 0.871, 8.883], [8.223, 1.695, 12.215], [0.599, 9.906, 10.048], [5.913, 2.519, 11.594], [9.781, 6.235, 12.087], [7.42, 2.819, 6.702], [1.883, 1.278, 8.7], [1.838, 3.772, 12.648], [0.444, 3.66, 5.891], [4.423, 2.023, 8.318], [1.805, 4.212, 6.623], [0.62, 0.262, 8.699], [6.793, 7.641, 13.616], [3.784, 10.035, 8.021], [9.432, 7.019, 6.4], [6.34, 7.835, 6.868], [4.499, 8.932, 13.517], [9.671, 4.866, 9.842], [6.454, 7.149, 9.949], [1.677, 6.275, 12.893], [8.34, 2.939, 5.293], [7.462, 1.465, 7.635], [3.806, 5.025, 13.907], [3.958, 0.84, 10.422], [4.376, 2.215, 11.22], [8.781, 5.515, 11.036], [2.762, 5.109, 12.645], [3.541, 6.37, 7.046], [8.438, 3.956, 7.377], [7.703, 0.124, 10.103], [2.795, 9.296, 5.724], [7.466, 2.876, 11.387], [5.598, 9.187, 6.304], [9.293, 9.842, 12.024], [0.24, 7.899, 5.857], [0.351, 9.844, 11.634], [7.842, 3.091, 22.688], [0.018, 2.313, 14.262], [2.386, 6.593, 20.577], [6.462, 8.371, 21.006], [7.842, 10.092, 22.689], [4.004, 1.337, 23.186], [9.905, 4.504, 17.622], [1.338, 6.586, 24.281], [7.886, 1.339, 24.646], [10.37, 6.588, 22.887], [10.369, 3.088, 22.889], [7.592, 3.228, 20.574], [2.633, 4.837, 24.657], [1.338, 3.086, 24.281], [9.016, 8.333, 20.956], [0.379, 8.363, 17.156], [9.084, 1.084, 20.995], [7.885, 4.838, 24.644], [6.593, 3.086, 24.275], [1.008, 6.388, 19.049], [9.256, 4.837, 23.173], [2.569, 3.078, 20.563], [5.075, 5.041, 19.182], [7.797, 10.03, 20.579], [0.192, 1.337, 24.701], [1.184, 3.174, 19.05], [9.298, 6.233, 15.859], [5.446, 1.336, 24.707], [3.788, 1.272, 20.985], [8.997, 6.549, 18.996], [1.339, 10.086, 24.281], [0.192, 4.838, 24.703], [2.592, 6.59, 22.7], [9.328, 3.112, 19.67], [0.537, 7.393, 15.516], [6.446, 4.875, 20.804], [4.999, 1.231, 19.024], [10.368, 10.086, 22.89], [6.106, 1.137, 17.265], [4.351, 3.131, 19.386], [5.116, 10.086, 22.894], [6.592, 6.585, 24.274], [2.633, 1.34, 24.658], [5.445, 8.335, 24.706], [5.093, 8.316, 19.547], [9.256, 1.337, 23.174], [1.239, 8.452, 20.466], [2.591, 3.091, 22.698], [7.843, 6.59, 22.688], [7.645, 6.635, 20.568], [1.256, 4.788, 20.925], [2.633, 8.339, 24.655], [4.005, 8.336, 23.184], [1.426, 10.475, 18.614], [10.303, 8.146, 19.046], [5.446, 4.836, 24.706], [7.885, 8.338, 24.643], [1.262, 1.324, 20.77], [2.423, 10.151, 20.532], [10.391, 1.424, 19.212], [0.191, 8.335, 24.703], [5.117, 3.086, 22.894], [2.365, 1.424, 15.032], [6.593, 10.085, 24.276], [9.256, 8.336, 23.173], [9.042, 5.036, 21.03], [3.79, 6.718, 19.105], [3.716, 8.343, 21.088], [5.117, 6.586, 22.892], [4.004, 4.836, 23.185], [2.591, 10.093, 22.699], [3.93, 9.982, 19.087], [8.72, 1.611, 17.742], [1.821, 1.983, 13.388], [2.06, 8.398, 14.646], [3.741, 4.942, 20.967], [7.061, 4.164, 18.434], [3.42, 1.7, 17.61], [4.347, 7.442, 15.651], [8.218, 3.461, 15.725], [9.095, 9.939, 18.883], [3.575, 9.854, 16.071], [8.441, 0.527, 15.495], [7.441, 8.829, 16.465], [7.896, 7.541, 15.2], [4.456, 4.82, 17.156], [0.523, 1.493, 16.856], [8.128, 4.846, 16.977], [9.483, 2.001, 15.779], [6.912, 6.04, 16.104], [2.308, 0.566, 16.89], [7.612, 0.113, 17.336], [6.592, 1.51, 20.282], [1.938, 5.865, 15.983], [6.293, 6.756, 19.015], [6.68, 10.038, 12.512], [10.405, 4.792, 19.484], [3.72, 5.68, 15.738], [9.487, 8.277, 14.548], [6.506, 9.82, 18.917]]}, "structure_after_r2SCAN": {"cell_angstrom": [10.5, 10.5, 30.0], "elements": "O O O O O O Si O Si Si Si O O O O O Si Si Si O O O O O O Si Si Si O O O Si O O O O Si O O O O Si O O O O Si Si O O Si Si O O Si O O O O O Si Si Si Si O O O Si O O O Si O O Hf O O Hf O Hf O O O Hf O Hf O O O O Hf O Hf Hf Hf Hf O O O O O O Hf O O O Hf O Hf O O O O Hf O O Hf Hf O O O Hf O O Hf O Hf O O O Hf Hf O O O Hf Hf O O O O Hf O O O Nb O O O O O O O O O O Nb O O Nb Nb O Nb Nb O O O O Nb Nb O O", "tags": "1011100110110100010100100110001000010111100100001000111100111110010101012111221222212211122121112112112221111211222212122112211221112212211122211111111111111111111111111111", "positions_angstrom": [[7.908, 2.7, 9.812], [5.072, 6.774, 6.591], [5.699, 5.736, 9.881], [7.92, 4.38, 11.782], [1.038, 8.378, 11.992], [7.881, 7.636, 6.254], [1.552, 8.604, 6.596], [5.858, 8.126, 11.015], [4.227, 5.067, 9.868], [4.148, 9.952, 6.429], [8.09, 0.182, 11.712], [3.392, 5.694, 11.12], [2.979, 3.093, 6.498], [3.784, 1.982, 12.681], [3.766, 5.393, 8.321], [9.77, 1.144, 8.686], [4.413, 2.364, 6.73], [6.128, 8.637, 12.538], [8.202, 1.289, 9.089], [4.151, 3.511, 10.315], [1.189, 4.68, 8.08], [5.832, 3.13, 6.422], [1.162, 0.576, 12.292], [2.469, 7.542, 7.461], [9.342, 5.638, 5.533], [0.76, 6.839, 11.689], [3.946, 8.612, 14.699], [9.357, 4.074, 5.979], [6.7, 7.83, 8.445], [0.802, 9.751, 7.46], [1.037, 6.553, 10.098], [0.252, 5.694, 8.941], [4.373, 0.968, 5.881], [9.897, 6.681, 7.94], [2.63, 5.498, 5.998], [7.981, 6.727, 10.404], [3.447, 0.871, 8.883], [8.415, 1.718, 12.149], [0.669, 9.868, 10.016], [6.032, 2.404, 11.596], [9.802, 6.236, 12.071], [7.42, 2.819, 6.702], [1.883, 1.278, 8.7], [1.955, 3.655, 12.346], [0.444, 3.66, 5.891], [4.423, 2.023, 8.318], [1.805, 4.212, 6.623], [0.62, 0.262, 8.699], [7.102, 7.596, 13.326], [3.784, 10.035, 8.021], [9.432, 7.019, 6.4], [6.34, 7.835, 6.868], [4.764, 8.911, 13.344], [9.703, 4.834, 9.841], [6.516, 7.134, 9.91], [1.666, 6.153, 12.874], [8.34, 2.939, 5.293], [7.462, 1.465, 7.635], [3.917, 4.895, 13.665], [3.96, 0.866, 10.425], [4.476, 2.201, 11.241], [8.812, 5.501, 11.021], [2.787, 5.022, 12.49], [3.541, 6.37, 7.046], [8.438, 3.956, 7.377], [7.745, 0.12, 10.096], [2.795, 9.296, 5.724], [7.55, 2.863, 11.376], [5.598, 9.187, 6.304], [9.389, 9.795, 11.961], [0.24, 7.899, 5.857], [0.446, 9.799, 11.598], [8.436, 3.033, 22.239], [0.544, 2.727, 14.406], [2.887, 6.545, 20.156], [7.0, 8.303, 20.525], [8.435, 10.034, 22.239], [4.597, 1.279, 22.736], [10.298, 4.108, 17.168], [1.932, 6.528, 23.831], [8.479, 1.281, 24.196], [10.964, 6.53, 22.437], [10.963, 3.03, 22.439], [8.03, 3.191, 20.117], [3.226, 4.779, 24.207], [1.932, 3.028, 23.832], [9.562, 8.235, 20.457], [0.878, 8.341, 16.741], [9.696, 0.861, 20.528], [8.479, 4.78, 24.194], [7.186, 3.027, 23.826], [1.451, 6.379, 18.651], [9.849, 4.779, 22.723], [3.128, 3.022, 20.126], [5.556, 4.985, 18.814], [8.261, 9.976, 20.105], [0.786, 1.278, 24.252], [1.712, 3.178, 18.64], [9.674, 6.237, 15.586], [6.039, 1.278, 24.257], [4.353, 1.171, 20.552], [9.454, 6.351, 18.396], [1.932, 10.027, 23.832], [0.785, 4.78, 24.253], [3.185, 6.532, 22.25], [9.913, 3.081, 19.544], [0.925, 7.288, 15.147], [6.959, 4.871, 20.469], [5.464, 1.103, 18.637], [10.962, 10.028, 22.44], [6.538, 1.189, 16.87], [4.923, 3.056, 18.994], [5.71, 10.028, 22.444], [7.186, 6.527, 23.825], [3.226, 1.282, 24.208], [6.039, 8.277, 24.257], [5.59, 8.259, 19.081], [9.849, 1.279, 22.724], [1.762, 8.335, 20.171], [3.184, 3.033, 22.248], [8.436, 6.532, 22.238], [8.184, 6.581, 20.118], [1.793, 4.743, 20.489], [3.227, 8.281, 24.205], [4.598, 8.278, 22.734], [1.662, 10.175, 18.423], [10.849, 8.189, 18.654], [6.039, 4.778, 24.256], [8.478, 8.28, 24.193], [1.869, 1.327, 20.366], [2.919, 10.054, 20.169], [10.918, 1.432, 18.904], [0.785, 8.277, 24.254], [5.71, 3.028, 22.444], [2.493, 1.03, 14.84], [7.186, 10.027, 23.826], [9.85, 8.278, 22.723], [9.64, 5.115, 20.585], [4.263, 6.656, 18.655], [4.278, 8.277, 20.649], [5.71, 6.527, 22.442], [4.597, 4.778, 22.735], [3.184, 10.034, 22.249], [4.287, 9.869, 18.642], [9.092, 1.655, 17.68], [1.97, 1.915, 13.32], [2.426, 8.336, 14.352], [4.279, 4.89, 20.534], [7.544, 4.086, 18.196], [3.683, 1.536, 17.42], [4.671, 7.288, 15.369], [8.447, 3.639, 15.56], [9.363, 9.717, 18.327], [3.974, 9.698, 15.898], [8.973, 0.88, 15.312], [7.816, 8.944, 15.972], [8.286, 7.561, 14.844], [4.901, 4.683, 16.806], [0.931, 1.398, 16.774], [8.485, 5.064, 16.788], [9.926, 2.428, 15.88], [7.27, 6.134, 15.838], [2.626, 0.328, 16.708], [8.081, 0.196, 16.894], [7.103, 1.43, 19.932], [2.25, 5.774, 15.821], [6.797, 6.679, 18.566], [6.848, 10.083, 12.505], [10.934, 4.733, 19.056], [4.009, 5.548, 15.486], [9.882, 8.25, 14.207], [6.835, 9.862, 18.517]]}, "run_times": ["melt and quench of 2 cells with the learned potential PET-MAD, 64 runs (172 atoms): 2,460 to 5,323 s each on 4 vCPUs (AMD EPYC, Intel Xeon).", "r²SCAN relaxation, 128 runs (172 atoms): 103 to 619 s each on 16 vCPUs (AMD EPYC, Intel Xeon).", "HSE06 single point, 4 runs (172 atoms): 422 to 573 s each on 16 vCPUs (AMD EPYC)."]}